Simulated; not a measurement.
{"formula": "K3Pb2NpTe6", "space_group": "C2/m", "property": "band gap", "method": {"name": "HSE06, without phonons or spin–orbit coupling", "program": "dft", "known_error": "In our tests HSE06 left no gap in two magnets that are measured to have one of about 1 eV or more."}, "notes": ["The calculation keeps the crystal's symmetry, so it could miss a gap that needs orbitals or charges to order, or atoms to pair.", "The remaining notes are on the crystal's structure and ground state.", "A partly filled 5f shell has several states in r²SCAN, and a calculation can end in one that is up to 0.1 eV per atom above the lowest, with another gap and another ranking of the magnetic orders. In our tests, r²SCAN's volumes for metals with moments on uranium, plutonium or americium ran from 6% too small to 15% too large.", "The ground state's moments on neptunium are the spins alone, without the orbital moments that spin–orbit coupling brings. The real moments on neptunium, and their order, may be quite different, and in many such metals they vanish.", "r²SCAN+rVV10 can give a metal moments that are too large, or that the real one lacks, and can choose the wrong order."], "caution": "The crystal's structure or ground state is in some doubt; see the notes after the results.", "values": {"band_gap_eV": 0.0}, "structure": {"cell": {"a": 7.926, "b": 13.705, "c": 8.515, "beta": 108.04}, "sites": [["K", "2a", 0, 0, 0], ["K", "4g", 0, 0.3258, 0], ["Pb", "4h", 0, 0.1653, 0.5], ["Np", "2d", 0, 0.5, 0.5], ["Te", "4i", 0.2562, 0, 0.7166], ["Te", "8j", 0.2294, 0.3412, 0.7137]], "relaxed_in": "r²SCAN+rVV10", "starting_structure": "a calculated one from the Alexandria database"}, "ground_state": {"method": "r²SCAN+rVV10", "program": "dft", "energy_above_hull_meV_per_atom": 35, "band_gap_eV": 0.0, "band_gap_with_spin_orbit_eV": 0.0, "magnetic_order": "antiferromagnetic", "kind_of_order_is_decided_in_this_method": false}, "notes_on_the_results": {"notes": ["The remaining notes are on the crystal's structure and ground state.", "The magnetic order is undecided, since the lowest states are too close to rank with confidence.", "The ground state's Fermi level lies about 0.3 eV below a gap of about 0.7 eV, with 2 holes between them for every 24 atoms. DFT can miss strong correlation in the 5f bands of neptunium, so the real states at the Fermi level may be quite different."]}, "run_times": {"this_property": ["HSE06 single point with band energies, 3 runs (24 atoms, 12 k-points, bands at 7 k-points, spin-polarised): 89 min to 6.2 h each on 32 vCPUs (Intel Xeon), summing to 12 h.", "PBEsol+U single point, 3 runs (24 atoms, 4 k-points, spin-polarised): 51 to 94 s each on 4 vCPUs (Intel Xeon), summing to 3.8 min.", "PBEsol+U single point (24 atoms, 4 k-points, spin-polarised): 3.1 min on 16 vCPUs (Intel Xeon).", "PBEsol+U search for the lowest filling of the orbitals (24 atoms, 4 k-points, spin-polarised, light settings): 21 min on 4 vCPUs (Intel Xeon).", "HSE06 single point with band energies, with its SCF unconverged, 2 runs (24 atoms, 12 k-points, bands at 7 k-points, spin-polarised): 9.2 to 18 min each on 32 vCPUs (Intel Xeon).", "Together these used 416 vCPU-hours."]}}